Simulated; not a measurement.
{"formula": "Cs2KCrCl6", "space_group": "Fm-3m", "property": "electric field gradients and quadrupole couplings", "method": {"name": "r²SCAN+U+rVV10 (U = 1 eV on Cr)", "program": "dft", "known_error": "In our tests on 74 crystals, none a known magnet or with a U, 83 quadrupole couplings lay typically 10% from the measured ones, but small ones can be far off, and in four salts with nearly degenerate d orbitals Fe's Mössbauer splittings were mostly 1.6 to 3 times too large."}, "notes": ["The gradients are for atoms at rest. Vzz is the tensor's principal value of largest size. A coupling is the size of eQVzz/h, for the isotope's tabulated quadrupole moment Q (Stone, IAEA, INDC(NDS)-0833, 2021).", "The gradients are those of the magnetic state, whose order, uneven filling of the orbitals or slight distortion can give a site a gradient or an asymmetry that the structure's symmetry forbids. Where it makes a site's atoms differ, the largest is given. An NQR line leaves out the hyperfine field of that order, which would split it.", "The remaining notes are on the crystal's structure and ground state.", "In our tests on five chlorides and bromides, the gap in r²SCAN with a U was up to 1.5 eV too narrow.", "r²SCAN+U+rVV10 can choose the wrong magnetic order, or give one to a crystal that really has none."], "values": {"sites": {"Cs": {"Vzz_1e21_V_per_m2": 0.0}, "K": {"Vzz_1e21_V_per_m2": 0.0}, "Cr": {"Vzz_1e21_V_per_m2": 0.0}, "Cl": {"Vzz_1e21_V_per_m2": 11.3, "asymmetry": 0.0, "Vzz_axis": "along ⟨100⟩ (towards a neighbouring Cr)", "isotope": "35Cl", "quadrupole_coupling_size_MHz": 22.2, "highest_NQR_line_MHz": 11.1}}}, "structure": {"cell": {"a": 10.567}, "sites": [["Cs", "8c", 0.25, 0.25, 0.25], ["K", "4a", 0, 0, 0], ["Cr", "4b", 0.5, 0.5, 0.5], ["Cl", "24e", 0.2771, 0, 0]], "relaxed_in": "r²SCAN+U+rVV10 (U = 1 eV on Cr)", "starting_structure": "a calculated one from the Materials Project"}, "ground_state": {"method": "r²SCAN+U+rVV10", "program": "dft", "energy_above_hull_meV_per_atom": 0, "magnetic_order": "antiferromagnetic"}, "notes_on_the_results": {"notes": ["Among the atoms of Cl, Vzz lies along 3 different directions.", "By Löwdin's projections, Cl's p orbital along the axis of Vzz holds 1.73 electrons, and the two across it 1.89 each on average. These counts move charge from anions to cations, so they compare only between sites with like neighbours, and to about 0.03 electron. In our tests an imbalance of under 0.2 electron followed the gradient poorly.", "The remaining notes are on the crystal's structure and ground state.", "The spins lie 7.5 Å or more apart and hardly couple, so they would be paramagnetic at all but the lowest temperatures."]}, "run_times": {"this_property": ["r²SCAN+U+rVV10 single point with electric field gradients (20 atoms, 64 k-points, spin-polarised): 18 s on 16 vCPUs (AMD EPYC).", "r²SCAN+U+rVV10 single point (20 atoms, 64 k-points, spin-polarised): 20 s on 16 vCPUs (AMD EPYC).", "Together these used 10 vCPU-minutes."]}}